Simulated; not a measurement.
{"formula": "NbMn3Pd12", "space_group": "P4/mmm", "property": "magnetic ground state among collinear orders", "method": {"name": "r²SCAN", "program": "dft", "known_error": "On metals of V to Ni other than oxides and halides in our tests, it told rightly whether a magnet has a net moment or is an antiferromagnet in 82 of 96, made strong magnets' net moments 14% too large on average, and gave moments to 13 of 22 that have no magnetic order. Its competing phases and elements may have used any of our builds. Put on one zero, their energies agreed within 0.13 meV per atom in nine of ten, but about one magnetic run in fifty ended in another state."}, "notes": ["The moments are spins alone, and a site's is that within a sphere whose radius is about 0.4 of its atom's shortest bond.", "A label such as Mn1 counts that element's sites, in the structure's order.", "Moments that are too large can reverse the polarisation's sign, as they do in iron.", "In our tests r²SCAN made most magnetic metals' net moments too large, a few by over half. A weak moment can be several times too large, and even a large one may not be real."], "caution": "Some of these results are doubtful; see the notes after them.", "structure": {"cell": {"a": 3.913, "c": 15.638}, "sites": [["Nb", "1a", 0, 0, 0], ["Mn", "1b", 0, 0, 0.5], ["Mn", "2g", 0, 0, 0.254], ["Pd", "1c", 0.5, 0.5, 0], ["Pd", "1d", 0.5, 0.5, 0.5], ["Pd", "2h", 0.5, 0.5, 0.2498], ["Pd", "4i", 0, 0.5, 0.1233], ["Pd", "4i", 0, 0.5, 0.3758]], "relaxed_in": "r²SCAN", "starting_structure": "a calculated one from the Alexandria database"}, "values": {"magnetic_order": "ferromagnetic", "kind_of_order_is_decided_in_this_method": false, "net_moment_μB_per_formula_unit": 14.2, "magnetisation_T": 0.69, "site_moments_μB": {"Nb": -0.07, "Mn1": 4.15, "Mn2": 4.21, "Pd2": 0.3, "Pd3": 0.14, "Pd4": 0.05, "Pd5": 0.23}, "spin_polarisation_at_fermi_level_percent": -38, "list_of_orders": [{"order": "parallel spins", "energy_meV_per_magnetic_atom": 0}, {"order": "spins opposed in none of the Mn1–Mn2 pairs at 3.85 Å, none of the Mn1–Mn1 pairs at 3.91 Å and all of the Mn2–Mn2 pairs at 7.94 Å", "energy_meV_per_magnetic_atom": 4.4}, {"order": "spins opposed in none of the Mn1–Mn2 pairs at 3.85 Å, 1/4 of the Mn1–Mn1 pairs at 3.91 Å and none of the Mn2–Mn2 pairs at 7.94 Å", "energy_meV_per_magnetic_atom": 16.8}, {"order": "spins opposed in all of the Mn1–Mn2 pairs at 3.85 Å, none of the Mn1–Mn1 pairs at 3.91 Å and all of the Mn2–Mn2 pairs at 7.94 Å", "energy_meV_per_magnetic_atom": 42}]}, "ground_state": {"method": "r²SCAN", "program": "dft", "energy_above_hull_meV_per_atom": 10}, "notes_on_the_results": {"notes": ["By their coarse meshes of k-points, the list's energies can be several meV off.", "The polarisation is averaged over about 0.1 eV, and is negative since it favours the minority spin.", "The magnetic order is undecided, since the lowest states are too close to rank with confidence. One of them has opposed spins and no net moment, and the values are for another.", "This is the lowest state found from 15 collinear starts. The list's distances and energies, per Mn, are from rougher runs with fewer k-points, on the structure relaxed from parallel spins. With the full k-points, and relaxed only where that promised a gain, the best other state lies 3.8 meV per Mn higher. The list leaves out further states, from +18.9 up."]}}